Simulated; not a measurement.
{"material": "Mg₂Y on AlN(0001)", "family": "contacts to nitride semiconductors", "design": {"semiconductor": "AlN", "face": "(0001)", "contact": "Mg2Y"}, "name": "Mg₂Y on AlN(0001)", "semiconductor": "AlN", "semiconductor_face": "(0001)", "contact": "Mg2Y", "contact_structure": "relaxed from COD 1538856", "contact_space_group": "P6_3/mmc", "spin": "none, so any magnetic order is left out", "terminating_element": null, "segregated_element": null, "method": "Periodic cells of alternating semiconductor and contact, each with two interfaces and its own orientation of the contact, which takes the strain. The learned potential PET-MAD chose each cell's endings and arrangement. Our DFT code then relaxed all but the semiconductor's middle in r²SCAN (PAW, 480 eV). A barrier joins r²SCAN's Fermi level to the bulk's HSE06 band edges through the electrostatic potential in that middle, with spin–orbit coupling in the valence edge. It is the named face's, and the interface energy is the mean of that face's and the opposite one's. The interface energy is against the bulk semiconductor and the strained contact, whose strain energy is the learned potential's, at the chemical potentials given, which are in the middle of any range that is left free, and against the pure element for any added atoms. That with no reservoir has each cell at the potentials that favour it least, of those that the two crystals allow. A relaxation has settled once its forces are under 0.12 eV/Å and the next step promises under 0.03 eV, or once they are under 0.35 eV/Å and two steps have gained under 0.03 eV.", "check_against_measurements": {"summary": "This method failed its comparison with measurements on such contacts. Against published electron barriers of 13 contacts on GaN and AlN, it was 1.16 eV off (root mean square), though studies of n-type and p-type layers differ by more than that among themselves. Within one study, the difference between two contacts was 1.00 eV off, which is worse than the 0.42 eV of predicting none. AlGaN₂, BN, most compounds and interface energies are unchecked. That comparison came before the search was made to favour stoichiometric faces, and a rerun of most of its cases was still worse than predicting none. The calculated gaps of GaN and AlN are 3.15 and 5.61 eV, against a measured 3.43 (Liu et al., MRS Proceedings) and 6.02 (Physical Review B 82, 075208, 2010). So these values are this method's, and aren't known to be a real contact's.", "properties": {}}, "notes": ["with one cell, the barrier is that of the arrangement found, and another search could give a different one", "on this polar face the barrier is rough, as the potential's slope in the semiconductor's middle is followed in a straight line to the face", "every interface is clean and at 0 K; the search lets the outer 3 to 4 Å of each crystal mix, which for a reactive metal can take up most or all of the contact, as that may be only 11 Å thick", "the search is short and can miss the lowest arrangement, and the barriers have no image lowering or band bending", "the k-mesh is shifted to leave out the zone's centre, so states at a band's very edge aren't sampled; a negative barrier means that the Fermi level lies in the band, and its size is rough", "VASP supplied the band edges' small steps from the k-mesh to the true extrema, and the spin–orbit shift", "in choosing the cells, any more or less N than a stoichiometric face has was priced at whichever end of the semiconductor's range of chemical potentials favours it least", "the search could add or remove outer atoms, so the element that meets the contact needn't be the one that usually ends this face"], "electron_barrier_eV": 2.93, "hole_barrier_eV": 2.67, "hse06_band_gap_eV": 5.61, "interface_energy_J_per_m2": 0.77, "interface_energy_with_no_reservoir_J_per_m2": 1.22, "values_are": "means over the cells", "cells_without_a_result": 0, "barrier_standard_error_eV": 0.27, "barrier_standard_error_is": "from the 0.27 eV by which such a contact's cells usually scatter", "chemical_potentials_against_the_elements_eV": {"Al": -1.63, "N": -1.63, "Mg": -0.09, "Y": -0.18}, "cells": [{"contact_face": "(0001)", "contact_strains_percent": [2.6, 2.6], "area_angstrom2": 33.4, "formula": "Al35Mg17N36Y10", "electron_barrier_eV": 2.93, "hole_barrier_eV": 2.67, "interface_energy_J_per_m2": 0.77, "rough_electron_barrier_at_the_opposite_face_eV": 1.94, "k_mesh": [6, 6, 1], "largest_force_eV_per_angstrom": 0.066, "relaxation_settled": true, "thickest_mixed_layer_angstrom": 0.0, "contact_atoms": 27, "contact_atoms_over_3.6_angstrom_from_the_semiconductors": 21, "structure_from_the_learned_potential": {"lattice_angstrom": [[6.212, 0.0, 0.0], [-3.106, 5.38, 0.0], [-1.528, 2.692, 44.016]], "species": ["Mg", "Mg", "Mg", "Y", "Mg", "Y", "N", "N", "N", "N", "Al", "Al", "Al", "Al", "N", "N", "N", "N", "Al", "Al", "Al", "Al", "N", "N", "N", "N", "Al", "Al", "Al", "Al", "N", "N", "N", "N", "Al", "Al", "Al", "Al", "N", "N", "N", "N", "Al", "Al", "Al", "Al", "N", "N", "N", "N", "Al", "Al", "Al", "Al", "N", "N", "N", "N", "Al", "Al", "Al", "Al", "N", "N", "N", "N", "Al", "Al", "Al", "Al", "N", "N", "N", "N", "Al", "Al", "Al", "Y", "Mg", "Y", "Mg", "Mg", "Mg", "Y", "Mg", "Y", "Mg", "Mg", "Mg", "Y", "Mg", "Y", "Mg", "Mg", "Mg", "Y", "Mg", "Y"], "cartesian_positions_angstrom": [[0.011, 1.782, -14.695], [3.073, 1.78, -14.697], [-1.561, 4.508, -14.7], [1.541, 4.488, -12.526], [-1.562, 2.695, -12.314], [1.547, 0.897, -11.955], [3.101, 0.001, -10.392], [0.004, 0.001, -10.39], [1.552, 2.679, -10.39], [-1.554, 2.689, -10.247], [-1.553, 4.442, -9.657], [3.142, 1.81, -9.657], [-0.036, 1.811, -9.656], [1.553, 4.478, -9.651], [1.553, 4.482, -7.788], [-1.553, 4.488, -7.785], [3.102, 1.789, -7.785], [0.004, 1.79, -7.784], [4.658, 2.689, -7.167], [0.003, 0.001, -7.161], [3.102, 0.001, -7.16], [1.553, 2.684, -7.161], [-0.001, -0.001, -5.282], [-1.553, 2.689, -5.286], [3.106, -0.001, -5.282], [1.553, 2.689, -5.282], [1.553, 4.482, -4.668], [3.106, 1.793, -4.669], [-1.553, 4.482, -4.669], [-0.001, 1.793, -4.669], [1.553, 4.483, -2.781], [3.106, 1.793, -2.781], [-1.553, 4.483, -2.781], [0.0, 1.793, -2.781], [0.0, 0.0, -2.193], [-1.553, 2.69, -2.193], [3.106, 0.0, -2.193], [1.553, 2.69, -2.193], [0.0, 0.0, -0.294], [-1.553, 2.69, -0.294], [3.106, 0.0, -0.294], [1.553, 2.69, -0.294], [1.553, 4.483, 0.294], [3.106, 1.793, 0.294], [-1.553, 4.483, 0.294], [0.0, 1.793, 0.294], [1.553, 4.483, 2.193], [3.106, 1.793, 2.193], [-1.553, 4.483, 2.193], [0.0, 1.793, 2.193], [0.0, 0.0, 2.781], [-1.553, 2.69, 2.781], [3.106, 0.0, 2.781], [1.553, 2.69, 2.781], [0.0, 0.0, 4.693], [-1.552, 2.69, 4.685], [3.106, -0.0, 4.685], [1.552, 2.69, 4.685], [1.549, 4.481, 5.266], [3.106, 1.794, 5.263], [-1.549, 4.481, 5.266], [-0.0, 1.798, 5.267], [3.106, 1.794, 7.164], [0.0, 1.799, 7.179], [1.549, 4.481, 7.178], [-1.548, 4.482, 7.179], [0.0, 0.001, 7.706], [4.644, 2.684, 7.763], [1.568, 2.683, 7.763], [3.106, 0.018, 7.764], [-0.001, 0.001, 9.634], [1.533, 2.701, 9.663], [-1.537, 2.702, 9.664], [-0.001, 5.359, 9.664], [-0.003, 1.805, 10.159], [-1.544, 4.478, 10.167], [1.541, 4.478, 10.168], [3.102, 1.796, 11.007], [0.001, 0.002, 12.431], [0.005, 3.586, 13.017], [4.622, 0.929, 14.815], [1.61, 0.924, 14.814], [3.117, 3.536, 14.813], [0.012, 3.587, 16.585], [0.012, 0.003, 17.235], [3.115, 1.797, 17.818], [0.012, 1.843, 19.645], [1.522, 4.463, 19.648], [-1.502, 4.464, 19.647], [3.116, 1.799, 21.461], [0.014, 0.005, 22.078], [0.013, 3.59, 22.686], [3.123, 3.545, 24.513], [1.607, 0.924, 24.515], [4.634, 0.925, 24.516], [0.015, 3.589, 26.3], [0.016, 0.002, 26.928], [3.121, 1.799, 27.594]]}, "structure_relaxed_in_r2scan": {"lattice_angstrom": [[6.212, 0.0, 0.0], [-3.106, 5.38, 0.0], [-1.541, 2.695, 44.088]], "species": ["Mg", "Mg", "Mg", "Y", "Mg", "Y", "N", "N", "N", "N", "Al", "Al", "Al", "Al", "N", "N", "N", "N", "Al", "Al", "Al", "Al", "N", "N", "N", "N", "Al", "Al", "Al", "Al", "N", "N", "N", "N", "Al", "Al", "Al", "Al", "N", "N", "N", "N", "Al", "Al", "Al", "Al", "N", "N", "N", "N", "Al", "Al", "Al", "Al", "N", "N", "N", "N", "Al", "Al", "Al", "Al", "N", "N", "N", "N", "Al", "Al", "Al", "Al", "N", "N", "N", "N", "Al", "Al", "Al", "Y", "Mg", "Y", "Mg", "Mg", "Mg", "Y", "Mg", "Y", "Mg", "Mg", "Mg", "Y", "Mg", "Y", "Mg", "Mg", "Mg", "Y", "Mg", "Y"], "cartesian_positions_angstrom": [[0.021, 1.78, -14.7], [3.078, 1.778, -14.702], [-1.554, 4.512, -14.702], [1.554, 4.482, -12.579], [-1.56, 2.694, -12.287], [1.553, 0.896, -11.978], [3.102, 0.002, -10.342], [0.004, 0.004, -10.337], [1.551, 2.684, -10.338], [-1.554, 2.69, -10.202], [-1.553, 4.447, -9.66], [3.136, 1.811, -9.66], [-0.032, 1.811, -9.658], [1.553, 4.483, -9.657], [1.552, 4.483, -7.768], [-1.553, 4.49, -7.761], [3.1, 1.79, -7.761], [0.005, 1.79, -7.76], [4.658, 2.69, -7.18], [0.002, 0.002, -7.169], [3.103, 0.002, -7.169], [1.552, 2.686, -7.169], [-0.001, -0.001, -5.273], [-1.553, 2.69, -5.279], [3.107, -0.001, -5.273], [1.553, 2.691, -5.273], [1.553, 4.483, -4.675], [3.106, 1.794, -4.678], [-1.553, 4.482, -4.678], [-0.001, 1.794, -4.679], [1.553, 4.483, -2.781], [3.106, 1.793, -2.781], [-1.553, 4.483, -2.781], [0.0, 1.793, -2.781], [0.0, 0.0, -2.193], [-1.553, 2.69, -2.193], [3.106, 0.0, -2.193], [1.553, 2.69, -2.193], [0.0, 0.0, -0.294], [-1.553, 2.69, -0.294], [3.106, 0.0, -0.294], [1.553, 2.69, -0.294], [1.553, 4.483, 0.294], [3.106, 1.793, 0.294], [-1.553, 4.483, 0.294], [0.0, 1.793, 0.294], [1.553, 4.483, 2.193], [3.106, 1.793, 2.193], [-1.553, 4.483, 2.193], [0.0, 1.793, 2.193], [0.0, 0.0, 2.781], [-1.553, 2.69, 2.781], [3.106, 0.0, 2.781], [1.553, 2.69, 2.781], [0.0, -0.0, 4.682], [-1.553, 2.69, 4.674], [3.106, 0.0, 4.674], [1.554, 2.69, 4.674], [1.549, 4.48, 5.271], [3.106, 1.793, 5.27], [-1.548, 4.48, 5.271], [0.0, 1.798, 5.271], [3.107, 1.793, 7.16], [0.001, 1.799, 7.168], [1.548, 4.48, 7.168], [-1.546, 4.479, 7.168], [0.001, -0.0, 7.708], [4.648, 2.683, 7.778], [1.565, 2.683, 7.778], [3.107, 0.013, 7.778], [0.003, -0.001, 9.604], [1.528, 2.705, 9.669], [-1.524, 2.704, 9.669], [0.003, 5.349, 9.669], [0.002, 1.793, 10.184], [-1.549, 4.482, 10.186], [1.554, 4.482, 10.186], [3.107, 1.794, 11.01], [-0.0, 0.001, 12.476], [0.001, 3.589, 13.099], [4.626, 0.922, 14.88], [1.596, 0.918, 14.881], [3.114, 3.547, 14.882], [0.013, 3.585, 16.657], [0.008, 0.003, 17.321], [3.106, 1.8, 17.9], [0.014, 1.85, 19.726], [1.517, 4.455, 19.727], [-1.495, 4.458, 19.731], [3.111, 1.799, 21.537], [0.01, 0.004, 22.151], [0.01, 3.59, 22.777], [3.113, 3.543, 24.581], [1.603, 0.929, 24.582], [4.624, 0.928, 24.582], [0.014, 3.589, 26.346], [0.009, 0.005, 26.99], [3.104, 1.806, 27.67]]}}], "notes_on_the_results": {"notes": ["the search could add or remove atoms at the chemical potentials given, as if from a reservoir, and the interface energy includes what that gained; had the two crystals been their only source, with pure elements left over, the same cells would give 1.22 J/m², or less if those elements reacted in turn"]}, "run_times": ["structure search with the learned potential PET-MAD (98 atoms): 624 s on 16 vCPUs (AMD EPYC).", "r²SCAN relaxation in our DFT code (98 atoms): 190 s on 16 vCPUs (Intel Xeon).", "r²SCAN single point in our DFT code (98 atoms): 462 s on 16 vCPUs (Intel Xeon)."]}